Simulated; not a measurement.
{"material": "amorphous Si₀.₇Sc₀.₃O₁.₈₅ on GaN", "family": "amorphous insulators on GaN and silicon carbide", "design": {"channel": "GaN", "host": "Si", "guest": "Sc", "share": 0.3, "nitrogen": 0}, "what": "one periodic stack of amorphous Si₀.₇Sc₀.₃O₁.₈₅ and GaN(0001), with two interfaces", "formula": "Ga120Sc12H18N120O83Si28", "method": "Quenched from the melt with the learned potential PET-MAD, and partly relaxed in r²SCAN with the channel's inner planes held. The barriers use this stack's line-up, HSE06 edges for the channel, and dielectric-dependent PBE0 edges for the vibrating glass. The channel is two mirrored halves, whose backs are capped with hydrogen and face each other across a gap.", "check_against_measurements": {"summary": "Barriers for holes were compared with 18 photoemission values from three groups, mostly of simple oxides on GaN. A change of insulator within one group's values was 0.63 eV off, against 1.03 eV for predicting no change, but among the metal oxides alone it was hardly better than predicting no change. Barriers for electrons failed the same check (1.6 eV off, no better than no change), and oxynitrides, the interface's own dipole and the other properties are unchecked.", "properties": {"barrier for holes": {"bar": "missed, with an error in a change of 0.63 eV, where 0.5 was allowed and predicting no change gives 1.03", "least_change_taken_as_resolved": "0.65 eV"}}, "failed": {"barrier for electrons": "an error in a change of 1.63 eV, against a bar of 0.50 and 1.60 for predicting no change"}}, "known_limit": "Against 12 measured cases on GaN and SiC, ten of this method's conduction edges were within about 0.8 eV, as often high as low. MgO's was about 3 eV too low, and that of an oxide of Al and Ti 1.5 eV too high. So a change in the barrier for electrons between insulators was no better than predicting none.", "caveats": ["By our own rule, a cell is partly crystallised if its cations' strongest Bragg peak is over half a perfect crystal's. Glassy ones have 0.15 to 0.4 of it, and some lie between.", "The hybrid's gaps of these glasses can miss those of real films by about 2 eV either way. Silica's is 9.9 eV against a measured 8.9 (Afanas'ev and Stesmans, 2000), and MgO's barriers on GaN are 2.3 eV for holes and 0.1 for electrons, against a measured 1.2 and 2.8 (Supardan and colleagues, 2019)."], "against_photoemission": "This very pair wasn't compared. In the check's SiO₂ on GaN, the barrier for holes is within 0.1 eV of the median of 2 series of measurements (whose values span 1.2 eV). This design may miss by another amount.", "quench_ps": 13.8, "partly_crystallised": false, "strongest_bragg_peak_of_the_cations": 0.201, "barriers_ev": {"electrons": 3.826, "holes": 1.274}, "r2scan_gap_at_one_k_point_ev": 1.572, "largest_force_left_ev_angstrom": 0.098, "structure_from_learned_potential": {"lattice_angstrom": [[9.567, 5.524, 0.0], [-9.567, 5.524, 0.0], [0.0, 0.0, 47.052]], "sites_fractional": [["Ga", 0.9979, 0.4947, 0.596], ["Ga", 0.1702, 0.8404, 0.5961], ["Ga", 0.0024, 0.0062, 0.5893], ["Ga", 0.1733, 0.3411, 0.5962], ["Ga", 0.3345, 0.6727, 0.5959], ["Ga", 0.3352, 0.171, 0.5964], ["Ga", 0.5006, 0.4983, 0.5974], ["Ga", 0.66, 0.8304, 0.597], ["Ga", 0.4974, 0.0075, 0.5975], ["Ga", 0.6717, 0.3393, 0.5987], ["Ga", 0.8417, 0.6674, 0.5946], ["Ga", 0.8374, 0.1701, 0.5969], ["N", 0.1636, 0.6682, 0.5839], ["N", 0.3323, 0.0033, 0.5813], ["N", 0.169, 0.1734, 0.5821], ["N", 0.3372, 0.5076, 0.5825], ["N", 0.4992, 0.8404, 0.5826], ["N", 0.5037, 0.333, 0.5829], ["N", 0.6704, 0.6671, 0.5841], ["N", 0.8298, 0.9977, 0.5835], ["N", 0.6699, 0.1702, 0.5845], ["N", 0.8362, 0.4984, 0.5812], ["N", 0.0042, 0.84, 0.5821], ["N", 0.0037, 0.3337, 0.5816], ["Ga", 0.166, 0.6664, 0.5416], ["Ga", 0.3337, 0.0005, 0.5408], ["Ga", 0.1692, 0.1695, 0.5403], ["Ga", 0.3341, 0.5012, 0.5412], ["Ga", 0.4995, 0.8348, 0.5413], ["Ga", 0.5013, 0.3332, 0.5416], ["Ga", 0.6665, 0.6661, 0.5418], ["Ga", 0.8308, 0.9997, 0.5408], ["Ga", 0.6667, 0.1676, 0.5423], ["Ga", 0.8332, 0.4983, 0.5407], ["Ga", 0.0009, 0.8328, 0.5401], ["Ga", 0.0006, 0.3336, 0.5409], ["N", 0.0, 0.5, 0.5275], ["N", 0.1667, 0.8333, 0.5275], ["N", 0.0, 0.0, 0.5275], ["N", 0.1667, 0.3333, 0.5275], ["N", 0.3333, 0.6667, 0.5275], ["N", 0.3333, 0.1667, 0.5275], ["N", 0.5, 0.5, 0.5275], ["N", 0.6667, 0.8333, 0.5275], ["N", 0.5, 0.0, 0.5275], ["N", 0.6667, 0.3333, 0.5275], ["N", 0.8333, 0.6667, 0.5275], ["N", 0.8333, 0.1667, 0.5275], ["Ga", 0.0, 0.5, 0.4859], ["Ga", 0.1667, 0.8333, 0.4859], ["Ga", 0.0, 0.0, 0.4859], ["Ga", 0.1667, 0.3333, 0.4859], ["Ga", 0.3333, 0.6667, 0.4859], ["Ga", 0.3333, 0.1667, 0.4859], ["Ga", 0.5, 0.5, 0.4859], ["Ga", 0.6667, 0.8333, 0.4859], ["Ga", 0.5, 0.0, 0.4859], ["Ga", 0.6667, 0.3333, 0.4859], ["Ga", 0.8333, 0.6667, 0.4859], ["Ga", 0.8333, 0.1667, 0.4859], ["N", 0.1667, 0.6667, 0.4723], ["N", 0.3333, 1.0, 0.4723], ["N", 0.1667, 0.1667, 0.4723], ["N", 0.3333, 0.5, 0.4723], ["N", 0.5, 0.8333, 0.4723], ["N", 0.5, 0.3333, 0.4723], ["N", 0.6667, 0.6667, 0.4723], ["N", 0.8333, 1.0, 0.4723], ["N", 0.6667, 0.1667, 0.4723], ["N", 0.8333, 0.5, 0.4723], ["N", 0.0, 0.8333, 0.4723], ["N", 1.0, 0.3333, 0.4723], ["Ga", 0.1667, 0.6667, 0.4307], ["Ga", 0.3333, 1.0, 0.4307], ["Ga", 0.1667, 0.1667, 0.4307], ["Ga", 0.3333, 0.5, 0.4307], ["Ga", 0.5, 0.8333, 0.4307], ["Ga", 0.5, 0.3333, 0.4307], ["Ga", 0.6667, 0.6667, 0.4307], ["Ga", 0.8333, 1.0, 0.4307], ["Ga", 0.6667, 0.1667, 0.4307], ["Ga", 0.8333, 0.5, 0.4307], ["Ga", 0.0, 0.8333, 0.4307], ["Ga", 1.0, 0.3333, 0.4307], ["N", 0.0, 0.5, 0.4171], ["N", 0.1667, 0.8333, 0.4171], ["N", 0.0, 0.0, 0.4171], ["N", 0.1667, 0.3333, 0.4171], ["N", 0.3333, 0.6667, 0.4171], ["N", 0.3333, 0.1667, 0.4171], ["N", 0.5, 0.5, 0.4171], ["N", 0.6667, 0.8333, 0.4171], ["N", 0.5, 0.0, 0.4171], ["N", 0.6667, 0.3333, 0.4171], ["N", 0.8333, 0.6667, 0.4171], ["N", 0.8333, 0.1667, 0.4171], ["Ga", 0.0, 0.5, 0.3755], ["Ga", 0.1667, 0.8333, 0.3755], ["Ga", 0.0, 0.0, 0.3755], ["Ga", 0.1667, 0.3333, 0.3755], ["Ga", 0.3333, 0.6667, 0.3755], ["Ga", 0.3333, 0.1667, 0.3755], ["Ga", 0.5, 0.5, 0.3755], ["Ga", 0.6667, 0.8333, 0.3755], ["Ga", 0.5, 0.0, 0.3755], ["Ga", 0.6667, 0.3333, 0.3755], ["Ga", 0.8333, 0.6667, 0.3755], ["Ga", 0.8333, 0.1667, 0.3755], ["N", 0.1667, 0.6667, 0.3619], ["N", 0.3333, 1.0, 0.3619], ["N", 0.1667, 0.1667, 0.3619], ["N", 0.3333, 0.5, 0.3619], ["N", 0.5, 0.8333, 0.3619], ["N", 0.5, 0.3333, 0.3619], ["N", 0.6667, 0.6667, 0.3619], ["N", 0.8333, 1.0, 0.3619], ["N", 0.6667, 0.1667, 0.3619], ["N", 0.8333, 0.5, 0.3619], ["N", 0.0, 0.8333, 0.3619], ["N", 1.0, 0.3333, 0.3619], ["H", 0.3333, 1.0, 0.3402], ["H", 0.1667, 0.1667, 0.3402], ["H", 0.3333, 0.5, 0.3402], ["H", 0.5, 0.8333, 0.3402], ["H", 0.6667, 0.6667, 0.3402], ["H", 0.6667, 0.1667, 0.3402], ["H", 0.8333, 0.5, 0.3402], ["H", 0.0, 0.8333, 0.3402], ["H", 1.0, 0.3333, 0.3402], ["Ga", 0.9982, 0.4967, 0.0008], ["Ga", 0.1664, 0.8302, 0.9976], ["Ga", 0.9921, 0.9968, 0.9993], ["Ga", 0.1619, 0.3287, 0.0003], ["Ga", 0.3279, 0.6621, 0.0007], ["Ga", 0.3292, 0.1599, 0.9977], ["Ga", 0.4985, 0.4963, 0.0063], ["Ga", 0.6593, 0.8267, 0.0024], ["Ga", 0.5011, 0.9935, 0.9996], ["Ga", 0.664, 0.3287, 0.0022], ["Ga", 0.8346, 0.6607, 0.0002], ["Ga", 0.834, 0.1663, 0.001], ["N", 0.1622, 0.6657, 0.014], ["N", 0.3342, 0.997, 0.0122], ["N", 0.1638, 0.162, 0.0126], ["N", 0.3315, 0.4955, 0.0141], ["N", 0.492, 0.8271, 0.0151], ["N", 0.4932, 0.3263, 0.0135], ["N", 0.668, 0.6617, 0.0138], ["N", 0.8271, 0.9941, 0.0144], ["N", 0.6638, 0.1614, 0.0137], ["N", 0.8307, 0.4963, 0.0155], ["N", 0.9989, 0.8324, 0.012], ["N", 0.0009, 0.3325, 0.0147], ["Ga", 0.1657, 0.6671, 0.055], ["Ga", 0.3334, 0.9992, 0.0542], ["Ga", 0.1666, 0.1659, 0.0545], ["Ga", 0.3317, 0.4996, 0.0559], ["Ga", 0.4984, 0.8329, 0.0558], ["Ga", 0.4987, 0.3306, 0.0558], ["Ga", 0.6686, 0.6672, 0.056], ["Ga", 0.8334, 0.9998, 0.0554], ["Ga", 0.6662, 0.1652, 0.0553], ["Ga", 0.8337, 0.5, 0.0559], ["Ga", 0.0008, 0.8337, 0.0543], ["Ga", 0.0002, 0.3337, 0.0556], ["N", 0.0, 0.5, 0.0688], ["N", 0.1667, 0.8333, 0.0688], ["N", 0.0, 0.0, 0.0688], ["N", 0.1667, 0.3333, 0.0688], ["N", 0.3333, 0.6667, 0.0688], ["N", 0.3333, 0.1667, 0.0688], ["N", 0.5, 0.5, 0.0688], ["N", 0.6667, 0.8333, 0.0688], ["N", 0.5, 0.0, 0.0688], ["N", 0.6667, 0.3333, 0.0688], ["N", 0.8333, 0.6667, 0.0688], ["N", 0.8333, 0.1667, 0.0688], ["Ga", 0.0, 0.5, 0.1104], ["Ga", 0.1667, 0.8333, 0.1104], ["Ga", 0.0, 0.0, 0.1104], ["Ga", 0.1667, 0.3333, 0.1104], ["Ga", 0.3333, 0.6667, 0.1104], ["Ga", 0.3333, 0.1667, 0.1104], ["Ga", 0.5, 0.5, 0.1104], ["Ga", 0.6667, 0.8333, 0.1104], ["Ga", 0.5, 0.0, 0.1104], ["Ga", 0.6667, 0.3333, 0.1104], ["Ga", 0.8333, 0.6667, 0.1104], ["Ga", 0.8333, 0.1667, 0.1104], ["N", 0.1667, 0.6667, 0.124], ["N", 0.3333, 1.0, 0.124], ["N", 0.1667, 0.1667, 0.124], ["N", 0.3333, 0.5, 0.124], ["N", 0.5, 0.8333, 0.124], ["N", 0.5, 0.3333, 0.124], ["N", 0.6667, 0.6667, 0.124], ["N", 0.8333, 1.0, 0.124], ["N", 0.6667, 0.1667, 0.124], ["N", 0.8333, 0.5, 0.124], ["N", 0.0, 0.8333, 0.124], ["N", 1.0, 0.3333, 0.124], ["Ga", 0.1667, 0.6667, 0.1656], ["Ga", 0.3333, 1.0, 0.1656], ["Ga", 0.1667, 0.1667, 0.1656], ["Ga", 0.3333, 0.5, 0.1656], ["Ga", 0.5, 0.8333, 0.1656], ["Ga", 0.5, 0.3333, 0.1656], ["Ga", 0.6667, 0.6667, 0.1656], ["Ga", 0.8333, 1.0, 0.1656], ["Ga", 0.6667, 0.1667, 0.1656], ["Ga", 0.8333, 0.5, 0.1656], ["Ga", 0.0, 0.8333, 0.1656], ["Ga", 1.0, 0.3333, 0.1656], ["N", 0.0, 0.5, 0.1792], ["N", 0.1667, 0.8333, 0.1792], ["N", 0.0, 0.0, 0.1792], ["N", 0.1667, 0.3333, 0.1792], ["N", 0.3333, 0.6667, 0.1792], ["N", 0.3333, 0.1667, 0.1792], ["N", 0.5, 0.5, 0.1792], ["N", 0.6667, 0.8333, 0.1792], ["N", 0.5, 0.0, 0.1792], ["N", 0.6667, 0.3333, 0.1792], ["N", 0.8333, 0.6667, 0.1792], ["N", 0.8333, 0.1667, 0.1792], ["Ga", 0.0, 0.5, 0.2208], ["Ga", 0.1667, 0.8333, 0.2208], ["Ga", 0.0, 0.0, 0.2208], ["Ga", 0.1667, 0.3333, 0.2208], ["Ga", 0.3333, 0.6667, 0.2208], ["Ga", 0.3333, 0.1667, 0.2208], ["Ga", 0.5, 0.5, 0.2208], ["Ga", 0.6667, 0.8333, 0.2208], ["Ga", 0.5, 0.0, 0.2208], ["Ga", 0.6667, 0.3333, 0.2208], ["Ga", 0.8333, 0.6667, 0.2208], ["Ga", 0.8333, 0.1667, 0.2208], ["N", 0.1667, 0.6667, 0.2344], ["N", 0.3333, 1.0, 0.2344], ["N", 0.1667, 0.1667, 0.2344], ["N", 0.3333, 0.5, 0.2344], ["N", 0.5, 0.8333, 0.2344], ["N", 0.5, 0.3333, 0.2344], ["N", 0.6667, 0.6667, 0.2344], ["N", 0.8333, 1.0, 0.2344], ["N", 0.6667, 0.1667, 0.2344], ["N", 0.8333, 0.5, 0.2344], ["N", 0.0, 0.8333, 0.2344], ["N", 1.0, 0.3333, 0.2344], ["H", 0.3333, 1.0, 0.2561], ["H", 0.1667, 0.1667, 0.2561], ["H", 0.3333, 0.5, 0.2561], ["H", 0.5, 0.8333, 0.2561], ["H", 0.6667, 0.6667, 0.2561], ["H", 0.6667, 0.1667, 0.2561], ["H", 0.8333, 0.5, 0.2561], ["H", 0.0, 0.8333, 0.2561], ["H", 1.0, 0.3333, 0.2561], ["Sc", 0.1656, 0.1604, 0.9343], ["Sc", 0.9353, 0.8923, 0.8278], ["O", 0.2956, 0.786, 0.7441], ["O", 0.7036, 0.5892, 0.6669], ["O", 0.8191, 0.4731, 0.9179], ["O", 0.8654, 0.1694, 0.7411], ["O", 0.3086, 0.6923, 0.8762], ["O", 0.6265, 0.6656, 0.7314], ["O", 0.3932, 0.486, 0.9388], ["O", 0.2966, 0.3661, 0.753], ["Si", 0.4966, 0.1406, 0.8704], ["Si", 0.581, 0.8826, 0.9438], ["O", 0.3767, 0.1793, 0.8601], ["O", 0.8459, 0.6329, 0.9607], ["O", 0.7496, 0.9305, 0.692], ["O", 0.4158, 0.3942, 0.7015], ["O", 0.4936, 0.0376, 0.7858], ["O", 0.3051, 0.2981, 0.8995], ["O", 0.9108, 0.6602, 0.6299], ["Si", 0.1534, 0.5878, 0.8893], ["O", 0.4703, 0.6409, 0.6756], ["Sc", 0.8478, 0.045, 0.7778], ["O", 0.174, 0.8387, 0.9583], ["O", 0.9294, 0.8336, 0.9039], ["O", 0.7841, 0.4863, 0.776], ["O", 0.7169, 0.3895, 0.6362], ["Si", 0.0167, 0.3187, 0.6487], ["O", 0.9034, 0.6868, 0.8158], ["O", 0.7509, 0.1136, 0.8046], ["Si", 0.6844, 0.3983, 0.7497], ["Si", 0.2445, 0.486, 0.9441], ["O", 0.1962, 0.8568, 0.6363], ["O", 0.027, 0.4685, 0.6358], ["O", 0.1327, 0.9145, 0.726], ["O", 0.0012, 0.154, 0.9175], ["O", 0.1731, 0.494, 0.9142], ["Sc", 0.3491, 0.426, 0.6656], ["O", 0.2023, 0.4715, 0.7935], ["O", 0.332, 0.6949, 0.6359], ["Si", 0.7032, 0.4369, 0.8928], ["O", 0.9318, 0.7623, 0.7641], ["O", 0.2109, 0.6716, 0.691], ["O", 0.6351, 0.2795, 0.882], ["O", 0.8834, 0.1861, 0.6343], ["Si", 0.7221, 0.1576, 0.7303], ["O", 0.2696, 0.6111, 0.9645], ["O", 0.6623, 0.8653, 0.7687], ["Si", 0.5885, 0.0466, 0.8128], ["O", 0.8875, 0.7432, 0.7094], ["O", 0.1973, 0.5214, 0.7373], ["O", 0.4573, 0.4496, 0.6335], ["Si", 0.4786, 0.7596, 0.6543], ["O", 0.164, 0.332, 0.9605], ["O", 0.3051, 0.0179, 0.6818], ["O", 0.1034, 0.0823, 0.8696], ["O", 0.3322, 0.164, 0.7291], ["Si", 0.8227, 0.6427, 0.7856], ["Sc", 0.2574, 0.5026, 0.8332], ["Sc", 0.4675, 0.8723, 0.7658], ["O", 0.7314, 0.9712, 0.9284], ["O", 0.4671, 0.7881, 0.9202], ["Sc", 0.6722, 0.7076, 0.6924], ["O", 0.5803, 0.4524, 0.9085], ["O", 0.616, 0.8141, 0.6346], ["O", 0.5806, 0.8393, 0.8685], ["Si", 0.604, 0.7005, 0.763], ["O", 0.2875, 0.1297, 0.6337], ["O", 0.7267, 0.1547, 0.6948], ["Si", 0.1884, 0.6553, 0.7254], ["O", 0.1788, 0.99, 0.9127], ["O", 0.0257, 0.301, 0.6821], ["O", 0.2508, 0.3326, 0.8465], ["O", 0.9766, 0.0141, 0.9601], ["O", 0.5014, 0.8888, 0.6752], ["O", 0.0242, 0.6154, 0.7289], ["Si", 0.2598, 0.2233, 0.8663], ["Sc", 0.1293, 0.6631, 0.6555], ["O", 0.4346, 0.6408, 0.7674], ["Si", 0.5805, 0.7885, 0.8353], ["Sc", 0.3474, 0.9989, 0.9349], ["Si", 0.2781, 0.4956, 0.7633], ["O", 0.9575, 0.4759, 0.9629], ["O", 0.6759, 0.2495, 0.7475], ["Si", 0.8993, 0.5994, 0.7092], ["O", 0.5249, 0.8742, 0.8158], ["O", 0.7868, 0.5444, 0.8681], ["Sc", 0.9531, 0.1156, 0.705], ["O", 0.4579, 0.5817, 0.8882], ["O", 0.8526, 0.1697, 0.9633], ["Si", 0.8851, 0.078, 0.9415], ["O", 0.9843, 0.0253, 0.7995], ["O", 0.3213, 0.1449, 0.9584], ["O", 0.7531, 0.4746, 0.7199], ["O", 0.1667, 0.3404, 0.6358], ["Si", 0.6349, 0.9811, 0.6946], ["O", 0.0802, 0.6745, 0.9003], ["O", 0.5482, 0.0939, 0.8426], ["Si", 0.9736, 0.858, 0.7359], ["Si", 0.067, 0.9353, 0.8857], ["Si", 0.439, 0.4566, 0.908], ["Si", 0.4601, 0.7303, 0.8885], ["Si", 0.3221, 0.0166, 0.6476], ["O", 0.0611, 0.8457, 0.8577], ["Si", 0.3945, 0.3302, 0.7328], ["O", 0.5338, 0.3821, 0.7523], ["O", 0.6762, 0.6438, 0.7854], ["O", 0.5893, 0.9886, 0.7288], ["Si", 0.2225, 0.0537, 0.7066], ["O", 0.9207, 0.5623, 0.6764], ["O", 0.1197, 0.1046, 0.6936], ["Sc", 0.9694, 0.6335, 0.8526], ["O", 0.5082, 0.9692, 0.9593], ["O", 0.6005, 0.7838, 0.9662], ["O", 0.7406, 0.8312, 0.8309], ["O", 0.6696, 0.3516, 0.964], ["Sc", 0.0085, 0.752, 0.9304], ["O", 0.9322, 0.9769, 0.7384], ["O", 0.4377, 0.0368, 0.8975], ["O", 0.4571, 0.6295, 0.8315], ["Si", 0.7982, 0.5396, 0.6515], ["O", 0.4678, 0.0373, 0.6348], ["O", 0.0771, 0.5183, 0.8589], ["Si", 0.8168, 0.4708, 0.9521]]}, "structure_after_r2scan": {"lattice_angstrom": [[9.567, 5.524, 0.0], [-9.567, 5.524, 0.0], [0.0, 0.0, 47.052]], "sites_fractional": [["Ga", 0.9986, 0.4949, 0.5961], ["Ga", 0.1702, 0.8394, 0.5963], ["Ga", 0.0032, 0.0061, 0.5901], ["Ga", 0.1734, 0.341, 0.5964], ["Ga", 0.3353, 0.6723, 0.596], ["Ga", 0.3346, 0.1699, 0.5964], ["Ga", 0.5002, 0.4978, 0.5975], ["Ga", 0.6604, 0.8307, 0.5968], ["Ga", 0.4976, 0.0079, 0.5975], ["Ga", 0.6723, 0.3397, 0.5987], ["Ga", 0.8407, 0.6672, 0.5946], ["Ga", 0.8378, 0.1701, 0.5969], ["N", 0.1645, 0.6681, 0.5839], ["N", 0.3319, 0.0024, 0.5812], ["N", 0.1691, 0.1736, 0.5821], ["N", 0.337, 0.5072, 0.5825], ["N", 0.4993, 0.8405, 0.5826], ["N", 0.5036, 0.3324, 0.583], ["N", 0.67, 0.6671, 0.5839], ["N", 0.8307, 0.998, 0.5835], ["N", 0.6703, 0.1705, 0.5845], ["N", 0.8371, 0.499, 0.5812], ["N", 0.0047, 0.8397, 0.5822], ["N", 0.0041, 0.3341, 0.5816], ["Ga", 0.1661, 0.6664, 0.5417], ["Ga", 0.3336, 0.0004, 0.5409], ["Ga", 0.169, 0.1695, 0.5405], ["Ga", 0.334, 0.5011, 0.5414], ["Ga", 0.4993, 0.8349, 0.5414], ["Ga", 0.5013, 0.3332, 0.5418], ["Ga", 0.6663, 0.666, 0.5419], ["Ga", 0.8311, 0.9997, 0.541], ["Ga", 0.6667, 0.1677, 0.5424], ["Ga", 0.8333, 0.4984, 0.5408], ["Ga", 0.001, 0.833, 0.5404], ["Ga", 0.0007, 0.3337, 0.541], ["N", 0.0, 0.5, 0.5275], ["N", 0.1667, 0.8333, 0.5275], ["N", 0.0, 0.0, 0.5275], ["N", 0.1667, 0.3333, 0.5275], ["N", 0.3333, 0.6667, 0.5275], ["N", 0.3333, 0.1667, 0.5275], ["N", 0.5, 0.5, 0.5275], ["N", 0.6667, 0.8333, 0.5275], ["N", 0.5, 0.0, 0.5275], ["N", 0.6667, 0.3333, 0.5275], ["N", 0.8333, 0.6667, 0.5275], ["N", 0.8333, 0.1667, 0.5275], ["Ga", 0.0, 0.5, 0.4859], ["Ga", 0.1667, 0.8333, 0.4859], ["Ga", 0.0, 0.0, 0.4859], ["Ga", 0.1667, 0.3333, 0.4859], ["Ga", 0.3333, 0.6667, 0.4859], ["Ga", 0.3333, 0.1667, 0.4859], ["Ga", 0.5, 0.5, 0.4859], ["Ga", 0.6667, 0.8333, 0.4859], ["Ga", 0.5, 0.0, 0.4859], ["Ga", 0.6667, 0.3333, 0.4859], ["Ga", 0.8333, 0.6667, 0.4859], ["Ga", 0.8333, 0.1667, 0.4859], ["N", 0.1667, 0.6667, 0.4723], ["N", 0.3333, 1.0, 0.4723], ["N", 0.1667, 0.1667, 0.4723], ["N", 0.3333, 0.5, 0.4723], ["N", 0.5, 0.8333, 0.4723], ["N", 0.5, 0.3333, 0.4723], ["N", 0.6667, 0.6667, 0.4723], ["N", 0.8333, 1.0, 0.4723], ["N", 0.6667, 0.1667, 0.4723], ["N", 0.8333, 0.5, 0.4723], ["N", 0.0, 0.8333, 0.4723], ["N", 1.0, 0.3333, 0.4723], ["Ga", 0.1667, 0.6667, 0.4307], ["Ga", 0.3333, 1.0, 0.4307], ["Ga", 0.1667, 0.1667, 0.4307], ["Ga", 0.3333, 0.5, 0.4307], ["Ga", 0.5, 0.8333, 0.4307], ["Ga", 0.5, 0.3333, 0.4307], ["Ga", 0.6667, 0.6667, 0.4307], ["Ga", 0.8333, 1.0, 0.4307], ["Ga", 0.6667, 0.1667, 0.4307], ["Ga", 0.8333, 0.5, 0.4307], ["Ga", 0.0, 0.8333, 0.4307], ["Ga", 1.0, 0.3333, 0.4307], ["N", 0.0, 0.5, 0.4171], ["N", 0.1667, 0.8333, 0.4171], ["N", 0.0, 0.0, 0.4171], ["N", 0.1667, 0.3333, 0.4171], ["N", 0.3333, 0.6667, 0.4171], ["N", 0.3333, 0.1667, 0.4171], ["N", 0.5, 0.5, 0.4171], ["N", 0.6667, 0.8333, 0.4171], ["N", 0.5, 0.0, 0.4171], ["N", 0.6667, 0.3333, 0.4171], ["N", 0.8333, 0.6667, 0.4171], ["N", 0.8333, 0.1667, 0.4171], ["Ga", 0.0, 0.5, 0.3755], ["Ga", 0.1667, 0.8333, 0.3755], ["Ga", 0.0, 0.0, 0.3755], ["Ga", 0.1667, 0.3333, 0.3755], ["Ga", 0.3333, 0.6667, 0.3755], ["Ga", 0.3333, 0.1667, 0.3755], ["Ga", 0.5, 0.5, 0.3755], ["Ga", 0.6667, 0.8333, 0.3755], ["Ga", 0.5, 0.0, 0.3755], ["Ga", 0.6667, 0.3333, 0.3755], ["Ga", 0.8333, 0.6667, 0.3755], ["Ga", 0.8333, 0.1667, 0.3755], ["N", 0.1667, 0.6667, 0.3619], ["N", 0.3333, 1.0, 0.3619], ["N", 0.1667, 0.1667, 0.3619], ["N", 0.3333, 0.5, 0.3619], ["N", 0.5, 0.8333, 0.3619], ["N", 0.5, 0.3333, 0.3619], ["N", 0.6667, 0.6667, 0.3619], ["N", 0.8333, 1.0, 0.3619], ["N", 0.6667, 0.1667, 0.3619], ["N", 0.8333, 0.5, 0.3619], ["N", 0.0, 0.8333, 0.3619], ["N", 1.0, 0.3333, 0.3619], ["H", 0.3333, 1.0, 0.3402], ["H", 0.1667, 0.1667, 0.3402], ["H", 0.3333, 0.5, 0.3402], ["H", 0.5, 0.8333, 0.3402], ["H", 0.6667, 0.6667, 0.3402], ["H", 0.6667, 0.1667, 0.3402], ["H", 0.8333, 0.5, 0.3402], ["H", 0.0, 0.8333, 0.3402], ["H", 1.0, 0.3333, 0.3402], ["Ga", 0.9999, 0.4982, 0.0006], ["Ga", 0.1682, 0.8322, 0.9974], ["Ga", 0.9932, 0.9985, 0.9989], ["Ga", 0.1635, 0.3306, 1.0], ["Ga", 0.329, 0.6637, 0.0006], ["Ga", 0.3305, 0.1616, 0.9976], ["Ga", 0.4994, 0.4981, 0.0052], ["Ga", 0.6604, 0.8282, 0.0018], ["Ga", 0.5025, 0.9949, 0.9992], ["Ga", 0.666, 0.3308, 0.0017], ["Ga", 0.8364, 0.6622, 0.9997], ["Ga", 0.8351, 0.1677, 0.0008], ["N", 0.1637, 0.6672, 0.0139], ["N", 0.3361, 0.9988, 0.0122], ["N", 0.1647, 0.1635, 0.0125], ["N", 0.3327, 0.4969, 0.014], ["N", 0.4935, 0.8285, 0.0149], ["N", 0.4953, 0.3286, 0.0132], ["N", 0.6692, 0.6633, 0.0134], ["N", 0.8282, 0.9955, 0.0142], ["N", 0.6651, 0.163, 0.0135], ["N", 0.8323, 0.498, 0.0153], ["N", 0.0002, 0.834, 0.0119], ["N", 0.0021, 0.3337, 0.0146], ["Ga", 0.1657, 0.6673, 0.0549], ["Ga", 0.3337, 0.9993, 0.0541], ["Ga", 0.1665, 0.1661, 0.0543], ["Ga", 0.3319, 0.4997, 0.0558], ["Ga", 0.4985, 0.8332, 0.0556], ["Ga", 0.4988, 0.331, 0.0554], ["Ga", 0.6687, 0.6673, 0.0556], ["Ga", 0.8334, 0.9999, 0.0552], ["Ga", 0.6663, 0.1654, 0.055], ["Ga", 0.8338, 0.5002, 0.0557], ["Ga", 0.0008, 0.8338, 0.0541], ["Ga", 0.0004, 0.3339, 0.0554], ["N", 0.0, 0.5, 0.0688], ["N", 0.1667, 0.8333, 0.0688], ["N", 0.0, 0.0, 0.0688], ["N", 0.1667, 0.3333, 0.0688], ["N", 0.3333, 0.6667, 0.0688], ["N", 0.3333, 0.1667, 0.0688], ["N", 0.5, 0.5, 0.0688], ["N", 0.6667, 0.8333, 0.0688], ["N", 0.5, 0.0, 0.0688], ["N", 0.6667, 0.3333, 0.0688], ["N", 0.8333, 0.6667, 0.0688], ["N", 0.8333, 0.1667, 0.0688], ["Ga", 0.0, 0.5, 0.1104], ["Ga", 0.1667, 0.8333, 0.1104], ["Ga", 0.0, 0.0, 0.1104], ["Ga", 0.1667, 0.3333, 0.1104], ["Ga", 0.3333, 0.6667, 0.1104], ["Ga", 0.3333, 0.1667, 0.1104], ["Ga", 0.5, 0.5, 0.1104], ["Ga", 0.6667, 0.8333, 0.1104], ["Ga", 0.5, 0.0, 0.1104], ["Ga", 0.6667, 0.3333, 0.1104], ["Ga", 0.8333, 0.6667, 0.1104], ["Ga", 0.8333, 0.1667, 0.1104], ["N", 0.1667, 0.6667, 0.124], ["N", 0.3333, 1.0, 0.124], ["N", 0.1667, 0.1667, 0.124], ["N", 0.3333, 0.5, 0.124], ["N", 0.5, 0.8333, 0.124], ["N", 0.5, 0.3333, 0.124], ["N", 0.6667, 0.6667, 0.124], ["N", 0.8333, 1.0, 0.124], ["N", 0.6667, 0.1667, 0.124], ["N", 0.8333, 0.5, 0.124], ["N", 0.0, 0.8333, 0.124], ["N", 1.0, 0.3333, 0.124], ["Ga", 0.1667, 0.6667, 0.1656], ["Ga", 0.3333, 1.0, 0.1656], ["Ga", 0.1667, 0.1667, 0.1656], ["Ga", 0.3333, 0.5, 0.1656], ["Ga", 0.5, 0.8333, 0.1656], ["Ga", 0.5, 0.3333, 0.1656], ["Ga", 0.6667, 0.6667, 0.1656], ["Ga", 0.8333, 1.0, 0.1656], ["Ga", 0.6667, 0.1667, 0.1656], ["Ga", 0.8333, 0.5, 0.1656], ["Ga", 0.0, 0.8333, 0.1656], ["Ga", 1.0, 0.3333, 0.1656], ["N", 0.0, 0.5, 0.1792], ["N", 0.1667, 0.8333, 0.1792], ["N", 0.0, 0.0, 0.1792], ["N", 0.1667, 0.3333, 0.1792], ["N", 0.3333, 0.6667, 0.1792], ["N", 0.3333, 0.1667, 0.1792], ["N", 0.5, 0.5, 0.1792], ["N", 0.6667, 0.8333, 0.1792], ["N", 0.5, 0.0, 0.1792], ["N", 0.6667, 0.3333, 0.1792], ["N", 0.8333, 0.6667, 0.1792], ["N", 0.8333, 0.1667, 0.1792], ["Ga", 0.0, 0.5, 0.2208], ["Ga", 0.1667, 0.8333, 0.2208], ["Ga", 0.0, 0.0, 0.2208], ["Ga", 0.1667, 0.3333, 0.2208], ["Ga", 0.3333, 0.6667, 0.2208], ["Ga", 0.3333, 0.1667, 0.2208], ["Ga", 0.5, 0.5, 0.2208], ["Ga", 0.6667, 0.8333, 0.2208], ["Ga", 0.5, 0.0, 0.2208], ["Ga", 0.6667, 0.3333, 0.2208], ["Ga", 0.8333, 0.6667, 0.2208], ["Ga", 0.8333, 0.1667, 0.2208], ["N", 0.1667, 0.6667, 0.2344], ["N", 0.3333, 1.0, 0.2344], ["N", 0.1667, 0.1667, 0.2344], ["N", 0.3333, 0.5, 0.2344], ["N", 0.5, 0.8333, 0.2344], ["N", 0.5, 0.3333, 0.2344], ["N", 0.6667, 0.6667, 0.2344], ["N", 0.8333, 1.0, 0.2344], ["N", 0.6667, 0.1667, 0.2344], ["N", 0.8333, 0.5, 0.2344], ["N", 0.0, 0.8333, 0.2344], ["N", 1.0, 0.3333, 0.2344], ["H", 0.3333, 1.0, 0.2561], ["H", 0.1667, 0.1667, 0.2561], ["H", 0.3333, 0.5, 0.2561], ["H", 0.5, 0.8333, 0.2561], ["H", 0.6667, 0.6667, 0.2561], ["H", 0.6667, 0.1667, 0.2561], ["H", 0.8333, 0.5, 0.2561], ["H", 0.0, 0.8333, 0.2561], ["H", 1.0, 0.3333, 0.2561], ["Sc", 0.1694, 0.1651, 0.9339], ["Sc", 0.9433, 0.8988, 0.827], ["O", 0.2972, 0.7848, 0.744], ["O", 0.7015, 0.5845, 0.6679], ["O", 0.827, 0.4752, 0.9174], ["O", 0.8628, 0.1685, 0.7406], ["O", 0.3129, 0.6868, 0.875], ["O", 0.6316, 0.6685, 0.7315], ["O", 0.4001, 0.4922, 0.9394], ["O", 0.2945, 0.3637, 0.7547], ["Si", 0.5026, 0.1475, 0.87], ["Si", 0.5835, 0.8869, 0.943], ["O", 0.3833, 0.1877, 0.8601], ["O", 0.8502, 0.6351, 0.9603], ["O", 0.75, 0.9335, 0.6916], ["O", 0.4078, 0.3972, 0.7025], ["O", 0.4944, 0.0381, 0.7855], ["O", 0.3125, 0.3044, 0.9002], ["O", 0.906, 0.6624, 0.6301], ["Si", 0.1576, 0.5922, 0.8896], ["O", 0.476, 0.645, 0.6759], ["Sc", 0.8489, 0.0464, 0.7778], ["O", 0.1776, 0.8452, 0.9584], ["O", 0.9354, 0.8402, 0.9034], ["O", 0.7848, 0.4875, 0.7759], ["O", 0.7194, 0.3903, 0.636], ["Si", 0.0165, 0.3194, 0.6489], ["O", 0.9068, 0.6901, 0.8157], ["O", 0.752, 0.1167, 0.8039], ["Si", 0.6844, 0.3996, 0.7496], ["Si", 0.2502, 0.4913, 0.9441], ["O", 0.1968, 0.854, 0.6364], ["O", 0.0274, 0.4695, 0.6358], ["O", 0.1337, 0.9162, 0.7262], ["O", 0.0051, 0.1592, 0.9175], ["O", 0.1789, 0.4978, 0.9141], ["Sc", 0.351, 0.4315, 0.666], ["O", 0.2077, 0.4808, 0.7945], ["O", 0.3341, 0.6924, 0.6361], ["Si", 0.7096, 0.4428, 0.8928], ["O", 0.9313, 0.7618, 0.7637], ["O", 0.2145, 0.6666, 0.6914], ["O", 0.6425, 0.2879, 0.8806], ["O", 0.8848, 0.1867, 0.6342], ["Si", 0.7199, 0.1583, 0.73], ["O", 0.2763, 0.6181, 0.964], ["O", 0.6629, 0.8665, 0.7683], ["Si", 0.59, 0.0492, 0.8124], ["O", 0.8905, 0.7449, 0.709], ["O", 0.1956, 0.5182, 0.7382], ["O", 0.4576, 0.4524, 0.6335], ["Si", 0.4818, 0.7612, 0.6544], ["O", 0.169, 0.3372, 0.9603], ["O", 0.3043, 0.0179, 0.6817], ["O", 0.1113, 0.0913, 0.87], ["O", 0.3325, 0.1662, 0.7288], ["Si", 0.8237, 0.6437, 0.7857], ["Sc", 0.2657, 0.513, 0.834], ["Sc", 0.469, 0.8723, 0.7659], ["O", 0.7344, 0.977, 0.9278], ["O", 0.4702, 0.7932, 0.9192], ["Sc", 0.6788, 0.7115, 0.6927], ["O", 0.5878, 0.4556, 0.9099], ["O", 0.618, 0.8154, 0.6344], ["O", 0.5862, 0.8426, 0.8679], ["Si", 0.6066, 0.7021, 0.763], ["O", 0.2819, 0.1249, 0.6332], ["O", 0.7229, 0.1565, 0.6945], ["Si", 0.1898, 0.6529, 0.7258], ["O", 0.1838, 0.9954, 0.9126], ["O", 0.0237, 0.3012, 0.6822], ["O", 0.2585, 0.3427, 0.8474], ["O", 0.9788, 0.0171, 0.9598], ["O", 0.5021, 0.8915, 0.6745], ["O", 0.0268, 0.6171, 0.7286], ["Si", 0.2673, 0.2319, 0.8667], ["Sc", 0.1329, 0.6619, 0.6562], ["O", 0.4369, 0.6404, 0.7668], ["Si", 0.5878, 0.7937, 0.8347], ["Sc", 0.3521, 0.0049, 0.9346], ["Si", 0.2797, 0.4967, 0.7642], ["O", 0.9641, 0.4804, 0.9627], ["O", 0.6733, 0.2495, 0.7473], ["Si", 0.9012, 0.6004, 0.7092], ["O", 0.5275, 0.877, 0.8157], ["O", 0.7912, 0.556, 0.8688], ["Sc", 0.9533, 0.1157, 0.7051], ["O", 0.4693, 0.5868, 0.8887], ["O", 0.8552, 0.173, 0.9632], ["Si", 0.8879, 0.082, 0.9412], ["O", 0.9895, 0.0281, 0.7983], ["O", 0.3236, 0.1493, 0.9585], ["O", 0.7554, 0.4752, 0.7198], ["O", 0.1673, 0.3428, 0.6359], ["Si", 0.6344, 0.9832, 0.6943], ["O", 0.0938, 0.6864, 0.9011], ["O", 0.5494, 0.0967, 0.8422], ["Si", 0.9743, 0.8589, 0.7358], ["Si", 0.0735, 0.9424, 0.8854], ["Si", 0.4474, 0.4619, 0.9088], ["Si", 0.4666, 0.7325, 0.8878], ["Si", 0.3203, 0.0154, 0.6476], ["O", 0.0692, 0.8536, 0.8574], ["Si", 0.392, 0.3313, 0.7336], ["O", 0.5345, 0.3855, 0.7519], ["O", 0.6779, 0.6457, 0.7857], ["O", 0.5887, 0.9887, 0.7284], ["Si", 0.2223, 0.0547, 0.7066], ["O", 0.9231, 0.5642, 0.6762], ["O", 0.1185, 0.1031, 0.6931], ["Sc", 0.9732, 0.6405, 0.8528], ["O", 0.5103, 0.9723, 0.959], ["O", 0.6047, 0.7891, 0.9654], ["O", 0.7481, 0.8407, 0.8293], ["O", 0.6763, 0.3535, 0.9635], ["Sc", 0.0137, 0.7597, 0.9304], ["O", 0.9315, 0.9766, 0.7379], ["O", 0.4451, 0.046, 0.8976], ["O", 0.4664, 0.634, 0.831], ["Si", 0.798, 0.5396, 0.6518], ["O", 0.4666, 0.0387, 0.6345], ["O", 0.0747, 0.5235, 0.8599], ["Si", 0.8233, 0.4737, 0.9515]]}, "definitions": "The barrier for holes is the channel's valence edge less the insulator's, and that for electrons is the insulator's conduction edge less the channel's. By our own rule, the glass's valence edge passes over one filled level for every 20 anions, which in oxides usually puts it 0.2 to 0.7 eV under the highest, and with nitrogen can put it further. Its conduction edge passes over up to as many empty levels that are spread over fewer than ten atoms.", "run_times": ["r²SCAN and HSE06 on the channel's crystal (4 atoms): 11 s on 16 vCPUs (Intel Xeon).", "melt, quench and vibrations of the glass with PET-MAD, 6 runs (114 atoms): 978 to 2,525 s each on 4 vCPUs (AMD EPYC, Intel Xeon).", "r²SCAN relaxation of the glass in the DFT code, 6 runs (114 atoms): 125 to 663 s each on 16 vCPUs (AMD EPYC, Intel Xeon).", "levels of the glass in the DFT code, once with HSE06 and twice with dielectric-dependent PBE0, 6 runs (114 atoms): 268 to 544 s each on 16 vCPUs (AMD EPYC, Intel Xeon).", "melt and quench of the insulator on the channel with PET-MAD, 10 runs (291 atoms): 796 to 1,895 s each on 16 vCPUs (AMD EPYC, Intel Xeon).", "r²SCAN relaxation of the stack in the DFT code, 10 runs (381 atoms): 300 to 758 s each on 16 vCPUs (AMD EPYC)."]}